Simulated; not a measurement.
{"formula": "CaCoOS", "space_group": "P6_3mc", "property": "spontaneous polarisation and its reversal", "method": {"name": "r²SCAN, with a search for a non-polar structure from which the Berry phase could be followed, at 0 K", "program": "The DFT code, with our own scripts for that search", "known_error": "The error of these figures isn't known, since our tests against measurement counted no such run."}, "notes": ["Of six far references that were found, DFT was given only the two that a learned potential, PET-OMat, chose after relaxing each itself. No value here is the potential's.", "References were sought only in the cell of the crystal's magnetic order. An antipolar order that needs a larger cell wasn't tried, and could lie far lower, even below the crystal.", "The search can miss a real ferroelectric, as in our tests it did NaNO₂, which reverses by turning its groups.", "The remaining notes are on the crystal's structure and ground state.", "r²SCAN can choose the wrong magnetic order, or give one to a crystal that really has none."], "caution": "Some of these results are doubtful; see the notes after them.", "structure": {"cell": {"a": 3.744, "c": 10.954}, "sites": [["Ca", "2b", "1/3", "2/3", 0], ["Co", "2a", 0, 0, 0.2341], ["O", "2a", 0, 0, 0.0641], ["S", "2b", "1/3", "2/3", 0.307]], "relaxed_in": "r²SCAN", "starting_structure": "a calculated one from the Open Quantum Materials Database"}, "values": {"spontaneous_polarisation_μC_per_cm2": null, "switching_barrier_upper_bound_meV_per_atom": null, "polar_well_depth_upper_bound_meV_per_atom": null, "ideal_switching_field_upper_bound_MV_per_cm": null}, "ground_state": {"method": "r²SCAN", "program": "dft", "energy_above_hull_meV_per_atom": 0, "magnetic_order": "antiferromagnetic"}, "notes_on_the_results": {"notes": ["This run failed a check, so its figures are only in these notes, as calculated, and aren't given as values. The non-polar structure that was found is so distant that, without a firm path to it, it says little of the polar well.", "No polarisation or barrier is given. The reference is a non-polar structure halfway to the reversed crystal, but it came out with no gap, or one under 0.15 eV, which in a magnet may be a failing of the calculation. Each atom is taken straight to a nearby place of its kind in the reversed copy, so routes on which a group turns far, and most on which layers slide, aren't tried.", "Relaxed with its symmetry held, the reference has space group C222_1, and came out 288 meV per atom above the crystal.", "With its own axes and origin, it has a = 9.418 Å, b = 9.459 Å and c = 10.926 Å, with Ca at 4a (0.0074, 0, 0), Ca at 4a (0.4904, 0, 0), Ca at 8c (0.2489, 0.2413, 0.0004), Co at 4b (0, 0.2496, 0.25), Co at 4b (0, 0.7499, 0.25), Co at 8c (0.2497, 0.4996, 0.793), O at 4a (0.2489, 0, 0), O at 4a (0.7491, 0, 0), O at 8c (0.0015, 0.2501, 0.5625), S at 4b (0, 0.0143, 0.25), S at 4b (0, 0.4847, 0.25) and S at 8c (0.2328, 0.2501, 0.2502).", "This reference did relax, but we give no depth for the polar well where a calculation on its route failed or is in doubt.", "The search found only far references, which take a large shear, or a shift of over 1.2 Å for some atom or 0.56 Å as a root mean square. A real crystal may well not switch by so long a route.", "The remaining notes are on the crystal's structure and ground state.", "A non-collinear magnetic order, of which none was calculated, is likely to be lower.", "Without a U, the gap in r²SCAN of a compound with moments on an open d shell can be several times too narrow."]}, "run_times": {"this_property": ["The learned potential PET-OMat, screening of polarisation-switching paths (32 atoms, 6 paths): 62 s on 4 vCPUs (AMD EPYC).", "r²SCAN relaxation, 6 runs (32 atoms, spin-polarised): from 26 s (84 k-points, 2 steps) to 6.3 min (32 k-points, 16 steps) on 16 vCPUs, summing to 13 min.", "Together these used 3.6 vCPU-hours."]}}